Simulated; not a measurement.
{"material": "amorphous SiO₂/largely crystalline HfO₂ with an oxide layer of Tc", "family": "dipole layers between amorphous silica and largely crystalline hafnia", "design": {"dopant": "Tc", "codopant": null, "share": 50}, "added_cations_1e14_per_cm2": {"Tc": 7.26}, "method": "Learned potentials made this structure. NEP89 quenched the two films, and PET-MAD relaxed them, and then, with every mass set to 25 u, melted the middle of the stack at 5000 K, held it at 3200 K for 4.5 ps, cooled it to 1400 K in 9 ps and then to 100 K, and relaxed it. r²SCAN at 500 eV (PAW, Γ point, dipole correction) then relaxed it for up to 12 steps, towards 0.12 eV/Å. Atoms tagged 0 stayed where the potentials put them, and those tagged 2 moved as one body. The undoped stacks' and crystalline oxides' values were calculated beforehand in the DFT code, with the same PAW files. A threshold shift is the vacuum step of a blank, which is the same stack with a layer of HfO₂, less this stack's. In trials with Tc alone, no chain of bonds joined the silica to the hafnia in 8 of 11 cells. The shift of such a cell is that of two separate faces with the oxide between them, and not of a bonded gate stack.", "check_against_measurements": "This method missed its check: for six elements, differences between mean shifts were 0.32 V off, where 0.25 was allowed and predicting no change gives 0.44. That supports a large change's direction, and not its size. The other quantities are unchecked. No measured shift was compared for Tc.", "limits": "There is no silicon channel, gate metal or fixed charge, and the layer was put at the interface by hand. The potentials have no explicit long-range electrostatics. PET-MAD's energies favour large dipoles more than r²SCAN's do, so it probably exaggerates differences between layers. The slab's free faces can set its gap. The melt's height is fixed by an assumed volume for each oxide, which the added thickness mostly repeats.", "note": "This is one small glass. Its step scatters from glass to glass by 0.6 to 1.2 V, depending on the layer, so only the mean of many is a prediction. A state's shares are as the DFT code divides it among the atoms, and another division would give other shares.", "zero_of_the_shifts": "The blank only adds HfO₂ to HfO₂, which should shift nothing, yet its vacuum step lies 0.26 ± 0.05 V from that of the stack with no layer, for an unknown cause. So the zero of these shifts is unsure by about that much, and those from the blank were mostly more negative than the measured ones.", "r2SCAN": {"vacuum_step_hafnia_less_silica_eV": -0.414, "slab_gap_eV": 1.344, "highest_filled_state_shares": {"Si": 0.0, "O": 0.95, "Hf": 0.04, "Tc": 0.0}, "lowest_empty_state_shares": {"Si": 0.01, "O": 0.49, "Hf": 0.02, "Tc": 0.49}, "threshold_shift_V": -0.959, "largest_force_left_eV_per_angstrom": 0.1, "dopants": {"Tc": {"effective_coordination_number": 3.93, "oxygen_bond_angstrom": 1.721, "share_of_its_oxygens_on_Si": 0.15, "share_of_its_oxygens_on_Hf": 0.35}}, "Si_O_Si_bridges": 43, "oxygens_on_one_Si": 10, "O_O_bonds": 0}, "structure_from_the_learned_potentials": {"cell_angstrom": [10.5, 10.5, 32.0], "elements": "Si Si Si O Si O Si O O O O Si Si Si Si O O Si O Si Si O O Si O Si O O Si O O Si O Si O Si Si O Si Si Si O O O O O O O O Si O O O O Si O O O O O O O O O O O O O O O O O O Hf Hf O O O O O O O O O Hf O O O O O O O O Hf O O O Hf O Hf O O Hf O Hf Hf Hf O O O Hf O O Hf Hf O O Hf O O Hf Hf O O O Hf Hf O O Hf Hf O Hf O O O O Hf Hf O O Hf O O O Tc O O O O Tc O O Tc Tc O O O O Tc O O O O Tc O O O O O O O O Tc O O Tc O O O", "tags": "101111000111011101011101101001101000010001110000010101001001000001010111211112112111222122212111221211221122222222112222112121111211212112121221111111111111111111111111111111111111", "positions_angstrom": [[2.094, 7.938, 10.851], [4.583, 10.281, 6.071], [5.866, 5.621, 11.049], [2.066, 1.398, 12.073], [7.664, 5.392, 18.039], [8.423, 3.776, 10.007], [7.96, 3.932, 8.457], [3.571, 0.845, 5.313], [2.392, 4.998, 7.575], [1.686, 4.157, 12.609], [5.795, 6.543, 9.707], [7.263, 2.856, 19.191], [2.43, 1.911, 5.83], [0.954, 5.615, 12.75], [4.508, 2.832, 10.455], [2.786, 0.637, 9.627], [4.439, 0.126, 7.674], [1.734, 2.93, 11.541], [9.932, 1.533, 7.329], [8.769, 6.408, 11.891], [9.236, 2.535, 10.673], [4.821, 6.239, 12.151], [4.771, 2.489, 8.852], [3.091, 0.449, 11.2], [5.506, 4.031, 10.866], [3.667, 1.329, 8.476], [2.88, 6.949, 9.775], [2.744, 3.464, 5.402], [8.448, 7.494, 6.628], [5.198, 8.57, 19.378], [4.52, 1.374, 11.295], [3.612, 7.319, 6.358], [0.314, 2.818, 10.771], [7.721, 10.218, 5.889], [0.664, 5.128, 5.709], [2.115, 6.365, 8.407], [6.062, 6.389, 8.097], [10.038, 5.389, 11.946], [2.249, 4.91, 5.95], [8.604, 1.15, 8.183], [9.87, 1.815, 5.726], [2.965, 3.358, 10.56], [0.733, 8.463, 10.06], [8.991, 7.234, 10.488], [9.361, 3.34, 5.388], [0.924, 1.578, 5.261], [7.606, 2.42, 7.998], [9.434, 7.773, 7.906], [8.337, 8.736, 5.587], [10.141, 7.444, 9.343], [4.711, 6.505, 7.236], [6.3, 5.702, 18.851], [7.852, 10.403, 7.502], [8.598, 2.397, 12.183], [9.651, 4.77, 6.132], [9.295, 4.494, 7.704], [0.585, 6.176, 8.949], [6.132, 10.405, 5.544], [3.072, 6.178, 5.302], [0.778, 1.376, 19.324], [4.128, 8.732, 5.772], [7.008, 7.414, 7.322], [8.808, 6.131, 5.797], [6.715, 4.896, 8.086], [2.352, 7.602, 7.368], [8.516, 1.767, 19.25], [8.712, 0.802, 5.146], [2.454, 8.288, 17.509], [2.51, 1.845, 7.457], [8.975, 1.174, 9.781], [7.328, 5.689, 11.73], [7.697, 1.9, 14.861], [8.698, 1.709, 26.781], [3.324, 6.925, 22.752], [8.487, 0.089, 22.766], [2.891, 9.311, 11.411], [7.189, 3.625, 20.582], [8.668, 3.46, 24.826], [10.112, 2.502, 17.024], [3.753, 0.193, 18.264], [1.014, 8.695, 26.854], [4.604, 8.568, 23.248], [9.828, 10.44, 21.247], [3.305, 5.944, 18.47], [4.823, 5.197, 25.31], [8.702, 8.701, 26.79], [8.665, 10.448, 24.834], [1.827, 3.188, 21.651], [5.942, 3.45, 25.014], [3.452, 1.702, 26.792], [8.671, 6.959, 24.825], [7.417, 1.721, 22.565], [0.698, 6.954, 25.025], [3.571, 3.571, 22.639], [2.719, 8.946, 14.822], [4.392, 6.816, 20.957], [3.454, 8.692, 26.781], [7.412, 6.95, 26.407], [7.475, 9.946, 19.94], [10.078, 5.205, 25.312], [8.756, 7.114, 13.377], [9.846, 8.661, 23.179], [7.407, 3.455, 26.407], [3.419, 6.931, 24.832], [8.434, 7.071, 22.617], [3.538, 10.231, 22.697], [10.078, 8.7, 25.323], [3.413, 10.454, 24.836], [3.414, 3.442, 24.827], [3.452, 5.188, 26.787], [10.079, 1.703, 25.319], [1.012, 1.703, 26.849], [1.009, 5.203, 26.844], [7.41, 10.452, 26.415], [0.723, 5.084, 21.633], [0.679, 8.445, 19.528], [0.69, 3.453, 25.028], [2.163, 10.448, 26.424], [6.263, 8.698, 26.838], [0.692, 10.45, 25.041], [5.894, 5.355, 20.857], [8.322, 3.496, 22.595], [6.257, 5.201, 26.836], [9.812, 3.498, 21.269], [8.699, 5.209, 26.777], [3.147, 7.784, 19.634], [0.815, 8.911, 21.668], [0.176, 6.684, 17.655], [4.504, 3.983, 20.959], [2.162, 6.945, 26.417], [9.481, 6.553, 15.134], [2.147, 5.216, 22.997], [4.822, 1.702, 25.316], [9.841, 7.037, 21.081], [6.26, 1.708, 26.839], [1.667, 0.394, 22.231], [7.015, 7.303, 20.918], [4.83, 8.696, 25.314], [0.451, 1.736, 21.468], [5.938, 10.452, 25.03], [9.895, 1.751, 23.215], [2.162, 3.449, 26.415], [5.944, 6.947, 25.016], [4.679, 5.273, 23.205], [9.821, 5.321, 23.129], [5.082, 0.981, 17.587], [8.149, 6.046, 16.623], [0.096, 8.257, 15.637], [8.855, 5.705, 19.19], [5.806, 4.761, 14.448], [8.861, 2.714, 13.98], [10.345, 2.031, 14.326], [7.35, 8.939, 22.538], [9.855, 7.29, 19.024], [9.928, 1.345, 18.213], [8.62, 8.241, 18.454], [2.084, 8.55, 23.146], [7.318, 5.308, 22.452], [4.231, 1.671, 23.115], [6.316, 8.999, 20.67], [5.323, 10.205, 21.445], [7.652, 3.754, 17.899], [0.619, 5.874, 14.306], [1.703, 6.934, 12.099], [4.988, 6.165, 14.01], [9.588, 10.366, 17.52], [8.869, 4.374, 14.46], [6.197, 10.327, 17.097], [3.17, 3.113, 18.503], [1.031, 4.709, 19.503], [2.908, 9.304, 20.813], [1.629, 4.485, 16.748], [1.444, 0.14, 16.454], [2.29, 4.53, 18.288], [5.841, 7.491, 14.59], [1.885, 6.882, 21.089], [1.669, 9.008, 16.12], [3.456, 6.15, 14.699], [4.608, 1.856, 16.235], [5.918, 2.003, 18.883]]}, "structure_after_r2SCAN": {"cell_angstrom": [10.5, 10.5, 32.0], "elements": "Si Si Si O Si O Si O O O O Si Si Si Si O O Si O Si Si O O Si O Si O O Si O O Si O Si O Si Si O Si Si Si O O O O O O O O Si O O O O Si O O O O O O O O O O O O O O O O O O Hf Hf O O O O O O O O O Hf O O O O O O O O Hf O O O Hf O Hf O O Hf O Hf Hf Hf O O O Hf O O Hf Hf O O Hf O O Hf Hf O O O Hf Hf O O Hf Hf O Hf O O O O Hf Hf O O Hf O O O Tc O O O O Tc O O Tc Tc O O O O Tc O O O O Tc O O O O O O O O Tc O O Tc O O O", "tags": "101111000111011101011101101001101000010001110000010101001001000001010111211112112111222122212111221211221122222222112222112121111211212112121221111111111111111111111111111111111111", "positions_angstrom": [[2.109, 7.955, 10.821], [4.583, 10.281, 6.071], [5.867, 5.622, 11.032], [2.08, 1.402, 12.07], [7.529, 5.561, 17.574], [8.435, 3.771, 9.997], [7.96, 3.932, 8.457], [3.571, 0.845, 5.313], [2.392, 4.998, 7.575], [1.684, 4.194, 12.56], [5.781, 6.551, 9.697], [7.204, 3.012, 18.698], [2.43, 1.911, 5.83], [0.937, 5.641, 12.673], [4.503, 2.833, 10.452], [2.784, 0.646, 9.623], [4.439, 0.126, 7.674], [1.732, 2.931, 11.542], [9.932, 1.533, 7.329], [8.762, 6.444, 11.8], [9.229, 2.516, 10.65], [4.822, 6.254, 12.131], [4.771, 2.489, 8.852], [3.102, 0.458, 11.193], [5.497, 4.036, 10.859], [3.667, 1.329, 8.476], [2.892, 6.95, 9.757], [2.744, 3.464, 5.402], [8.448, 7.494, 6.628], [5.287, 8.715, 18.777], [4.526, 1.376, 11.286], [3.612, 7.319, 6.358], [0.301, 2.795, 10.794], [7.721, 10.218, 5.889], [0.664, 5.128, 5.709], [2.115, 6.365, 8.407], [6.062, 6.389, 8.097], [10.035, 5.426, 11.845], [2.249, 4.91, 5.95], [8.604, 1.15, 8.183], [9.87, 1.815, 5.726], [2.957, 3.348, 10.546], [0.745, 8.472, 10.031], [8.96, 7.255, 10.399], [9.361, 3.34, 5.388], [0.924, 1.578, 5.261], [7.606, 2.42, 7.998], [9.434, 7.773, 7.906], [8.337, 8.736, 5.587], [10.155, 7.453, 9.321], [4.711, 6.505, 7.236], [6.193, 5.865, 18.395], [7.852, 10.403, 7.502], [8.519, 2.348, 12.128], [9.651, 4.77, 6.132], [9.295, 4.494, 7.704], [0.59, 6.176, 8.943], [6.132, 10.405, 5.544], [3.072, 6.178, 5.302], [0.802, 1.626, 18.663], [4.128, 8.732, 5.772], [7.008, 7.414, 7.322], [8.808, 6.131, 5.797], [6.715, 4.896, 8.086], [2.352, 7.602, 7.368], [8.47, 1.912, 18.696], [8.712, 0.802, 5.146], [2.481, 8.494, 16.962], [2.51, 1.845, 7.457], [8.978, 1.153, 9.772], [7.335, 5.687, 11.681], [7.918, 1.85, 14.87], [8.78, 1.898, 26.131], [3.336, 7.134, 22.122], [8.563, 0.267, 22.128], [2.912, 9.32, 11.372], [7.202, 3.791, 20.081], [8.749, 3.649, 24.176], [10.003, 2.901, 16.576], [3.715, 0.392, 17.622], [1.095, 8.884, 26.204], [4.66, 8.751, 22.58], [9.888, 10.641, 20.577], [3.322, 6.079, 17.824], [4.904, 5.386, 24.661], [8.783, 8.891, 26.14], [8.747, 10.638, 24.184], [1.867, 3.386, 21.014], [6.024, 3.64, 24.364], [3.534, 1.891, 26.143], [8.752, 7.148, 24.175], [7.49, 1.886, 21.96], [0.779, 7.143, 24.375], [3.6, 3.735, 22.005], [2.783, 8.923, 14.232], [4.434, 6.982, 20.372], [3.535, 8.882, 26.131], [7.493, 7.14, 25.757], [7.567, 10.066, 19.364], [10.16, 5.395, 24.662], [8.759, 7.264, 13.196], [9.909, 8.852, 22.515], [7.488, 3.644, 25.757], [3.5, 7.12, 24.183], [8.489, 7.246, 22.005], [3.605, 10.428, 22.043], [10.16, 8.89, 24.674], [3.494, 10.643, 24.186], [3.495, 3.631, 24.177], [3.533, 5.378, 26.137], [10.16, 1.892, 24.669], [1.093, 1.892, 26.199], [1.09, 5.392, 26.195], [7.491, 10.642, 25.765], [0.782, 5.274, 20.982], [0.541, 8.667, 18.843], [0.772, 3.642, 24.378], [2.244, 10.638, 25.774], [6.344, 8.888, 26.188], [0.773, 10.639, 24.391], [5.885, 5.508, 20.45], [8.402, 3.661, 21.993], [6.339, 5.391, 26.186], [9.856, 3.683, 20.62], [8.78, 5.399, 26.128], [3.304, 7.926, 18.991], [0.869, 9.107, 20.997], [0.061, 6.785, 16.99], [4.534, 4.104, 20.338], [2.243, 7.134, 25.768], [9.505, 6.792, 14.972], [2.208, 5.413, 22.344], [4.903, 1.892, 24.667], [9.866, 7.229, 20.431], [6.341, 1.897, 26.19], [1.746, 0.576, 21.522], [7.058, 7.46, 20.357], [4.911, 8.886, 24.664], [0.509, 1.93, 20.83], [6.019, 10.641, 24.38], [9.976, 1.936, 22.565], [2.244, 3.638, 25.766], [6.025, 7.136, 24.366], [4.766, 5.457, 22.516], [9.911, 5.528, 22.48], [5.058, 1.208, 17.02], [7.98, 6.231, 16.176], [0.126, 8.574, 15.143], [8.768, 5.925, 18.666], [5.825, 4.875, 14.467], [8.93, 2.743, 13.876], [10.511, 2.222, 14.05], [7.388, 9.144, 21.928], [9.788, 7.469, 18.4], [9.895, 1.626, 17.646], [8.587, 8.435, 17.783], [2.126, 8.756, 22.488], [7.403, 5.478, 21.941], [4.282, 1.854, 22.471], [6.374, 9.173, 20.103], [5.357, 10.425, 20.778], [7.556, 3.925, 17.414], [0.571, 5.928, 14.21], [1.712, 6.955, 12.057], [4.955, 6.229, 13.99], [9.684, 10.704, 16.802], [8.806, 4.406, 14.238], [6.15, 10.567, 16.454], [3.24, 3.251, 18.068], [1.035, 4.876, 18.846], [2.954, 9.445, 20.126], [1.754, 4.425, 16.158], [1.651, 0.348, 15.725], [2.351, 4.627, 17.705], [5.72, 7.612, 14.553], [1.903, 7.091, 20.404], [1.757, 9.188, 15.53], [3.409, 6.145, 14.64], [4.615, 2.186, 15.731], [5.888, 2.113, 18.404]]}, "run_times": ["melt and quench of 2 cells with the learned potential PET-MAD, 64 runs (180 atoms): 2,883 to 8,793 s each on 4 vCPUs (AMD EPYC, Intel Xeon).", "r²SCAN relaxation, 114 runs (180 atoms): 167 to 1,161 s each on 16 vCPUs (AMD EPYC, Intel Xeon).", "HSE06 single point, 4 runs (180 atoms): 916 to 1,909 s each on 16 vCPUs (AMD EPYC, Intel Xeon).", "r²SCAN relaxation (180 atoms): 895 s on 16 vCPUs (AMD EPYC)."]}